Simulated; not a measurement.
{"formula": "Ba2AgSb", "space_group": "Fm-3m", "property": "phonon spectrum", "method": {"name": "harmonic phonons by finite displacements in r²SCAN+rVV10", "program": "The DFT code for the forces and phonopy 4.13 for the interpolation, with our own scripts for the force constants and sums", "known_error": "In our tests of r²SCAN on insulators without moments, the highest optical frequency at Γ, without any longitudinal shift, was typically 1.3% from the measured one (91 crystals) and the entropy at 298 K 1.2% (62), with nine in ten within about 6 and 4%, but one soft polar mode was 30% too low."}, "notes": ["The force constants are from frozen waves at 8 distinct wavevectors, on a superlattice that is at least 23 Å across.", "The LO–TO splitting is from Born charges and ε∞ found by perturbation theory with r²SCAN.", "The optical frequencies at Γ are without the shift of the longitudinal modes.", "The sums over the modes are given whether or not the crystal survives to each temperature, and leave out anharmonicity and thermal expansion.", "An instability between the calculated wavevectors could be missed, as could a weak one to a uniform strain.", "The Debye temperature is that of a Debye spectrum with the same mean frequency, and can lie far from the usual one, which rests on the sound waves.", "The dispersion's lines are in the reciprocal axes of the conventional cell, and run from Γ up to the wave that doubles the primitive cell. A point with * is interpolated, which is least sure for the lowest branches, and can make a real mode imaginary. At ζ = 0 the longitudinal modes have their shift for that direction.", "The values leave out spin–orbit coupling."], "caution": "The crystal's structure or ground state is in some doubt; see the notes after the results.", "values": {"has_imaginary_modes": false, "highest_frequency_cm-1": 123, "optical_frequencies_at_gamma_cm-1": [58, 58, 58, 86, 86, 86, 97, 97, 97], "highest_longitudinal_frequency_at_gamma_cm-1": 123, "frequencies_at_zone_boundary_cm-1": {"X": [35, 35, 48, 54, 57, 57, 61, 61, 92, 108, 109, 109], "L": [42, 42, 51, 52, 52, 77, 77, 77, 77, 100, 104, 104]}, "dispersion_cm-1": {"(ζ, 0, 0)": {"ζ = 0": [0, 0, 0, 58, 58, 58, 86, 86, 86, 97, 97, 123], "ζ = 1/4*": [17, 17, 31, 55, 55, 60, 82, 82, 82, 101, 101, 123], "ζ = 1/2": [34, 34, 48, 48, 48, 69, 70, 76, 76, 105, 105, 121], "ζ = 3/4*": [39, 39, 48, 48, 53, 56, 69, 69, 84, 108, 108, 114], "ζ = 1": [35, 35, 48, 54, 57, 57, 61, 61, 92, 108, 109, 109]}, "(ζ, ζ, 0)": {"ζ = 0": [0, 0, 0, 58, 58, 58, 86, 86, 86, 97, 97, 123], "ζ = 1/4*": [23, 24, 42, 53, 55, 60, 78, 82, 87, 101, 101, 120], "ζ = 1/2": [34, 42, 45, 48, 62, 67, 73, 76, 88, 100, 104, 106], "ζ = 3/4*": [36, 46, 48, 51, 59, 62, 63, 70, 95, 96, 107, 108], "ζ = 1": [35, 35, 48, 54, 57, 57, 61, 61, 92, 108, 109, 109]}, "(ζ, ζ, ζ)": {"ζ = 0": [0, 0, 0, 58, 58, 58, 86, 86, 86, 97, 97, 123], "ζ = 1/8*": [16, 16, 27, 56, 58, 58, 84, 84, 85, 99, 99, 121], "ζ = 1/4": [29, 29, 47, 54, 56, 56, 81, 81, 83, 102, 102, 115], "ζ = 3/8*": [38, 38, 49, 54, 54, 69, 78, 78, 80, 104, 104, 106], "ζ = 1/2": [42, 42, 51, 52, 52, 77, 77, 77, 77, 100, 104, 104]}}, "density_of_states": {"bin_width_cm-1": 10, "percent_of_modes": [0, 0, 1, 8, 18, 15, 11, 12, 8, 4, 19, 3, 0]}, "mean_frequency_cm-1": 70, "mean_frequency_by_element_cm-1": {"Ba": 72, "Ag": 51, "Sb": 86}, "debye_temperature_of_the_mean_frequency_K": 134, "widest_gap_cm-1": 0, "zero_point_energy_meV_per_atom": 13.0, "vibrational_free_energy_meV_per_atom": {"50 K": 11, "100 K": 0, "200 K": -38, "298 K": -88, "600 K": -287, "1000 K": -611}, "vibrational_entropy_J_per_K_mol_atoms": {"50 K": 13.3, "100 K": 27.6, "200 K": 44.0, "298 K": 53.8, "600 K": 71.2, "1000 K": 83.9}, "isochoric_heat_capacity_J_per_K_mol_atoms": {"50 K": 17.8, "100 K": 22.7, "200 K": 24.4, "298 K": 24.7, "600 K": 24.9, "1000 K": 24.9}, "isochoric_specific_heat_at_298_K_J_per_g_K": 0.196, "mean_on_site_force_constant_N_per_m": {"Ba": 46, "Ag": 17, "Sb": 57}, "rms_displacement_along_one_axis_at_298_K_Å": {"Ba": 0.126, "Ag": 0.176, "Sb": 0.117}, "rms_displacement_along_one_axis_at_0_K_Å": {"Ba": 0.044, "Ag": 0.057, "Sb": 0.043}}, "structure": {"cell": {"a": 8.259}, "sites": [["Ba", "8c", 0.25, 0.25, 0.25], ["Ag", "4a", 0, 0, 0], ["Sb", "4b", 0.5, 0.5, 0.5]], "relaxed_in": "r²SCAN+rVV10", "starting_structure": "a calculated one from the Alexandria database"}, "ground_state": {"method": "r²SCAN+rVV10", "program": "dft", "energy_above_hull_meV_per_atom": 48, "magnetic_order": "none"}, "notes_on_the_results": {"notes": ["The zone's boundary is listed only where a wave doubles the cell. The softest mode there has 44% of its kinetic energy on Ag, 32% on Ba and 24% on Sb, and moves the atoms mostly across the wavevector. Ag moves furthest.", "The spectrum has no gap wider than 6 cm⁻¹.", "The remaining notes are on the crystal's structure and ground state.", "In r²SCAN+rVV10, a gap as narrow as this crystal's is often half the real one, or less."]}, "run_times": {"this_property": ["r²SCAN+rVV10 single point (4 atoms, 8×8×8 k-mesh): 7 s on 4 vCPUs (Intel Xeon).", "r²SCAN+rVV10 single point, 18 runs: from 10 s (4 atoms, 8×8×8 k-mesh) to 91 s (16 atoms, 128 k-points) on 16 vCPUs (Intel Xeon), summing to 17 min.", "r²SCAN DFPT permittivity and Born charges with their ground state (4 atoms, 6×6×6 k-mesh, 9×9×9 k-mesh for the density and further k-points of its own for the field's response): 97 s on 4 vCPUs (Intel Xeon).", "phonopy, phonon spectrum and thermal properties from given force constants (4 atoms): 2 s on 4 vCPUs (AMD EPYC).", "phonopy, phonon density of states from given force constants (4 atoms): 2 s on 4 vCPUs (AMD EPYC).", "phonopy, phonon dispersion from given force constants (4 atoms): 2 s on 4 vCPUs (AMD EPYC).", "Together these used 4.6 vCPU-hours."]}}